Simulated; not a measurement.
{"material": "amorphous Hf₅₀Ti₂₂Zr₁₈Si₁₀ oxide", "family": "amorphous high-κ oxides", "design": {"base": "Hf", "second": "Zr", "second_percent": 18, "third": "Si", "third_percent": 10, "fourth": "Ti", "fourth_percent": 22, "nitrogen": 0}, "nominal_atomic_percent": {"Hf": 16.67, "O": 66.67, "Si": 3.33, "Ti": 7.33, "Zr": 6.0}, "method": "One cell of this glass, which learned potentials quenched from the melt and DFT then relaxed. One cell's values scatter about the glass's. Springs kept the hot anions from pairing. So fast a quench leaves more disorder than a real glass has, and the composition may really crystallise or unmix. VASP then calculated the cells in r²SCAN+rVV10 at one k-point, without spin. A cell counts as relaxed if no force is over 0.15 eV/Å. A learned potential proposes how the ions follow a strain or a field, and directions in which it slides are pinned. That can leave one cell's modulus a fifth too high. The moduli are Voigt's averages, an upper bound. Neighbours are counted within 1.32 times the cation's usual distance to its three nearest anions, and their means are over the cations. The mean bond length averages each kind of bond's median. The formation energy is from the elements' crystals and molecules, whose runs had their own cutoff and k-meshes, with no correction. The electrons' responses are plain r²SCAN's. The spectrum is of independent electrons on a finer mesh, with the empty bands raised by HSE06's shift. Tauc's line is fitted where α is 30,000 to 200,000 per cm, and no gap is given where it ends well below the cells' lowest transitions. The index is at 633 nm, from ε∞ in a finite field, with that spectrum's dispersion.", "check_against_measurements": {"summary": "Against measurements on dense films and bulk glasses of oxides and oxynitrides, this method's mean error, and its root-mean-square error in a change, were: density 1% low and 5% (45 cases); Young's modulus 18% low and 21% (29 cases); index 1% high and 3% (34 cases); dielectric constant κ 3% low and 37% (76 cases); Tauc gap 13% low and 23% (31 cases, and 1 with no value). Over amorphous materials of all sorts, they were 1% high and 2% for 50 bond lengths, and 1% high and 13% for 53 coordination numbers. No formation energy or thermal conductivity was compared.", "properties": {"density": {"bar": "met", "least_change_taken_as_resolved": "12%"}, "Young's modulus": {"bar": "missed, with an error in a change of 21% (23% among films), against a bar of 11% and 64% for predicting no change", "least_change_taken_as_resolved": "26%"}, "refractive index": {"bar": "missed, with an error in a change of 4.1% among films, against a bar of 3.5% and 19% for predicting no change", "least_change_taken_as_resolved": "7%"}, "dielectric constant κ": {"bar": "missed, with an error in a change of 37% (45% among films), against a bar of 15% and 90% for predicting no change", "least_change_taken_as_resolved": "57%"}, "Tauc gap": {"bar": "missed, with an error in a change of 23%, against a bar of 9% and 39% for predicting no change", "least_change_taken_as_resolved": "26%"}, "mean bond length": {"bar": "missed, with an error in a change of 2.7% among films, against a bar of 2% and 22% for predicting no change", "least_change_taken_as_resolved": "4%"}, "mean coordination number": {"bar": "missed, with an error in a change of 13% (15% among films), against a bar of 10% and 69% for predicting no change", "least_change_taken_as_resolved": "17%"}}}, "atoms_in_the_cell": {"Hf": 17, "O": 68, "Si": 3, "Ti": 8, "Zr": 6}, "density_g_per_cm3": 6.888, "youngs_modulus_gpa": 119.957, "mean_coordination": 6.088, "mean_bond_length_angstrom": 2.043, "formation_energy_ev_per_atom": -3.542, "static_dielectric_constant": 20.22, "refractive_index": 2.131, "tauc_gap_ev": 4.527, "bulk_modulus_gpa": 109.003, "shear_modulus_gpa": 45.556, "electronic_dielectric_constant": 4.38, "hse06_gap_between_levels_at_gamma_ev": 4.416, "failures": [], "structure_from_the_learned_potential": {"cubic_cell_side_angstrom": 10.773, "positions_angstrom": {"Hf": [[8.224, 9.829, 1.323], [1.856, 2.72, 10.233], [3.416, 3.01, 7.347], [8.765, 8.112, 4.923], [5.909, 5.083, 6.261], [6.766, 3.162, 9.106], [2.123, 10.012, 10.229], [6.906, 2.335, 1.64], [6.912, 7.729, 8.881], [7.294, 5.556, 3.092], [4.78, 0.357, 8.592], [3.27, 0.034, 5.665], [5.453, 8.186, 5.291], [2.364, 8.359, 7.627], [7.804, 10.548, 7.449], [8.469, 2.772, 5.082], [10.052, 8.35, 9.806]], "O": [[7.864, 4.219, 6.989], [3.628, 2.042, 9.152], [8.276, 9.542, 3.357], [4.265, 10.431, 10.403], [3.626, 4.7, 3.037], [9.544, 9.893, 6.315], [9.096, 6.381, 3.305], [5.0, 8.413, 3.181], [5.08, 10.318, 4.836], [10.296, 5.05, 7.878], [9.343, 0.868, 8.394], [2.963, 8.256, 9.547], [2.876, 0.904, 3.747], [8.905, 6.667, 6.298], [0.859, 6.526, 9.449], [9.22, 8.09, 1.044], [1.417, 9.839, 5.95], [1.746, 4.403, 6.234], [6.408, 0.055, 2.031], [5.124, 2.402, 2.607], [8.781, 6.764, 9.419], [7.654, 1.803, 10.562], [0.452, 0.161, 2.963], [9.917, 4.342, 5.42], [10.23, 5.541, 0.783], [0.661, 9.33, 8.589], [3.579, 8.642, 6.013], [3.314, 5.382, 10.717], [10.143, 1.903, 6.126], [5.621, 5.942, 1.935], [5.738, 3.541, 0.051], [1.855, 1.741, 6.405], [3.884, 7.774, 0.963], [4.4, 1.301, 6.732], [6.151, 6.95, 7.091], [7.564, 1.153, 5.881], [5.301, 3.991, 7.909], [7.795, 4.027, 1.959], [1.947, 3.324, 4.057], [0.974, 7.272, 6.563], [7.013, 7.174, 4.399], [8.475, 9.045, 8.657], [9.637, 10.255, 10.675], [4.288, 3.867, 5.664], [0.374, 2.032, 1.133], [4.666, 6.228, 4.916], [7.488, 1.915, 3.581], [6.681, 8.893, 0.239], [8.275, 4.213, 9.704], [10.699, 3.339, 9.868], [7.023, 4.353, 4.667], [3.013, 10.312, 7.975], [2.636, 10.493, 1.398], [1.821, 6.624, 1.812], [2.371, 9.131, 3.585], [5.95, 6.279, 9.866], [3.042, 6.39, 7.705], [2.145, 4.007, 8.662], [7.198, 9.293, 5.753], [10.647, 8.173, 3.998], [0.966, 8.531, 0.362], [8.97, 1.066, 1.757], [2.237, 6.559, 4.329], [6.579, 1.304, 8.333], [10.154, 2.48, 3.718], [1.117, 0.943, 9.608], [6.008, 9.513, 8.16], [2.89, 2.769, 1.139]], "Si": [[9.232, 5.154, 6.682], [10.411, 1.492, 2.458], [2.032, 10.544, 2.88]], "Ti": [[9.794, 5.096, 9.84], [3.418, 2.766, 2.784], [5.11, 5.282, 0.254], [2.992, 4.889, 4.781], [2.289, 6.941, 10.769], [1.487, 5.574, 7.826], [0.681, 3.014, 5.364], [1.386, 8.131, 4.931]], "Zr": [[6.89, 0.08, 4.201], [9.684, 1.524, 10.343], [10.549, 6.995, 2.061], [5.016, 9.433, 1.235], [0.161, 0.258, 7.172], [3.749, 6.838, 2.777]]}}, "structure_relaxed_by_dft": {"cubic_cell_side_angstrom": 10.738, "positions_angstrom": {"Hf": [[8.174, 9.885, 1.21], [1.959, 2.727, 10.221], [3.449, 2.994, 7.306], [8.703, 8.06, 4.829], [5.89, 5.087, 6.241], [6.758, 3.133, 9.053], [2.06, 9.996, 10.189], [6.87, 2.32, 1.623], [6.862, 7.711, 8.891], [7.28, 5.519, 3.077], [4.771, 0.35, 8.555], [3.243, 0.027, 5.661], [5.427, 8.171, 5.325], [2.335, 8.324, 7.619], [7.797, 10.523, 7.403], [8.445, 2.731, 5.022], [9.986, 8.317, 9.758]], "O": [[7.794, 4.287, 7.086], [3.704, 2.058, 9.138], [8.23, 9.514, 3.264], [4.21, 10.362, 10.335], [3.579, 4.699, 3.016], [9.531, 9.911, 6.333], [9.023, 6.478, 3.257], [4.992, 8.41, 3.172], [5.049, 10.273, 4.863], [10.259, 5.03, 7.861], [9.299, 0.938, 8.37], [2.91, 8.234, 9.543], [2.862, 0.887, 3.737], [8.876, 6.676, 6.272], [0.833, 6.476, 9.443], [9.143, 8.125, 0.977], [1.391, 9.803, 5.948], [1.71, 4.405, 6.205], [6.345, 0.072, 1.985], [5.156, 2.427, 2.722], [8.696, 6.666, 9.404], [7.505, 1.608, 10.54], [0.45, 0.144, 2.904], [9.833, 4.334, 5.409], [10.151, 5.592, 0.808], [0.653, 9.307, 8.582], [3.531, 8.595, 5.997], [3.256, 5.284, 10.675], [10.103, 1.919, 6.122], [5.601, 5.892, 1.961], [5.768, 3.543, 0.066], [1.856, 1.74, 6.378], [3.926, 7.66, 0.934], [4.399, 1.292, 6.698], [6.096, 6.95, 7.089], [7.54, 1.129, 5.83], [5.284, 3.99, 7.881], [7.823, 3.994, 1.969], [1.945, 3.304, 4.054], [0.944, 7.242, 6.565], [6.936, 7.084, 4.431], [8.436, 8.993, 8.62], [9.628, 10.292, 10.588], [4.272, 3.875, 5.63], [0.424, 2.05, 1.105], [4.606, 6.225, 4.906], [7.506, 1.863, 3.531], [6.624, 8.872, 0.159], [8.473, 3.791, 9.747], [0.099, 3.457, 9.897], [7.031, 4.32, 4.681], [2.989, 10.289, 7.942], [2.658, 10.39, 1.396], [1.819, 6.623, 1.818], [2.363, 9.078, 3.586], [5.941, 6.187, 9.829], [3.026, 6.369, 7.699], [2.184, 3.973, 8.595], [7.199, 9.255, 5.691], [10.613, 8.177, 3.973], [0.918, 8.484, 0.393], [8.959, 1.132, 1.703], [2.188, 6.534, 4.323], [6.55, 1.33, 8.241], [10.152, 2.462, 3.706], [1.142, 0.997, 9.533], [5.989, 9.49, 8.077], [3.0, 2.674, 1.16]], "Si": [[9.173, 5.16, 6.682], [10.405, 1.505, 2.415], [2.031, 10.489, 2.87]], "Ti": [[9.794, 5.06, 9.855], [3.437, 2.759, 2.826], [5.067, 5.248, 0.279], [2.954, 4.89, 4.774], [2.301, 6.894, 0.02], [1.473, 5.526, 7.828], [0.663, 3.018, 5.351], [1.361, 8.109, 4.945]], "Zr": [[6.847, 0.06, 4.152], [9.608, 1.69, 10.265], [10.527, 7.098, 2.025], [4.964, 9.404, 1.214], [0.188, 0.305, 7.19], [3.744, 6.829, 2.814]]}}, "run_times": ["melt and quench on the learned potential PET-MAD-S 1.6 (with VASP's single points, to correct its pressure), 6 runs (99 to 102 atoms): 3,058 to 5,900 s each on 4 vCPUs (Intel Xeon).", "r²SCAN+rVV10 relaxation in VASP, 6 runs (99 to 102 atoms): 454 to 7,724 s each on 16 vCPUs (AMD EPYC).", "r²SCAN response to a field in VASP, 4 runs (99 to 102 atoms): 1,240 to 2,937 s each on 16 vCPUs (AMD EPYC, Intel Xeon).", "r²SCAN+rVV10 force constants in VASP, 4 runs (99 to 102 atoms): 754 to 1,431 s each on 16 vCPUs (AMD EPYC, Intel Xeon).", "r²SCAN+rVV10 elastic constants in VASP, 6 runs (99 to 102 atoms): 1,137 to 3,306 s each on 16 vCPUs (AMD EPYC, Intel Xeon).", "HSE06 levels in VASP, 4 runs (99 to 102 atoms): 237 to 288 s each on 16 vCPUs (AMD EPYC, Intel Xeon).", "r²SCAN optical spectrum in VASP, 4 runs (99 to 102 atoms): 855 to 1,489 s each on 16 vCPUs (AMD EPYC)."]}